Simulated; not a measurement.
{"formula": "Nb3IrPt2", "space_group": "P4/mmm", "property": "Mössbauer parameters", "of": {"nucleus": "193Ir"}, "method": {"name": "r²SCAN", "program": "dft", "known_error": "These runs use's own PAW data, which differ from the ground state's."}, "notes": ["Spin–orbit coupling is left out, which can move the gradients at and beside Ir and Pt. In our tests it moved some heavy elements' by next to nothing, and Bi's in Bi₂Se₃ by over half."], "values": {"sites": {"Ir": {"isomer_shift_mm_per_s": 1.18, "quadrupole_splitting_mm_per_s": 0.27, "Vzz_1e21_V_per_m2": 1.78, "asymmetry": 0, "Vzz_axis": "along c"}}}, "structure": {"cell": {"a": 2.821, "c": 12.109}, "sites": [["Nb", "1a", 0, 0, 0], ["Nb", "2g", 0, 0, 0.34], ["Ir", "1d", 0.5, 0.5, 0.5], ["Pt", "2h", 0.5, 0.5, 0.1675]], "relaxed_in": "r²SCAN", "starting_structure": "a calculated one from the Alexandria database"}, "ground_state": {"method": "r²SCAN", "program": "dft", "energy_above_hull_meV_per_atom": 0, "magnetic_order": "none"}, "notes_on_the_results": {"notes": ["The parameters are for atoms at rest. Velocities are for the γ ray of 73 keV. The splitting has the sign of eQVzz, for the ground level's tabulated quadrupole moment Q of +751 mb (Stone, IAEA, INDC(NDS)-0833, 2021).", "At Ir, a coarser mesh of k-points changes the quadrupole splitting by 0.05 mm/s.", "By Löwdin's projections in the DFT code, Ir's d orbitals hold 7.86 electrons, and dxy + dx²−y² − (dxz + dyz)/2 − dz² is +0.05, with z along the axis of Vzz. These counts move charge from anions to cations, so they compare only between sites with like neighbours, and to about 0.03 electron. A positive imbalance makes Vzz more positive, but uneven p orbitals, which aren't counted, often outweigh it.", "The isomer shift is against Ir metal, from the density at the nucleus by a straight line that is fitted to the measured shifts of 7 sites. So few sites make the known error itself unsure, and five of them are complex ions, which we calculated in salts of our own choice."]}, "run_times": {"this_property": ["r²SCAN single point with electric field gradients (6 atoms, 4,096 k-points): 62 s on 4 vCPUs (Intel Xeon).", "r²SCAN single point with electric field gradients on a coarser k-mesh as a check (6 atoms, 1,936 k-points): 25 s on 4 vCPUs (Intel Xeon).", "r²SCAN single point (6 atoms, 900 k-points): 19 s on 4 vCPUs (AMD EPYC).", "Together these used 7.1 vCPU-minutes."]}}